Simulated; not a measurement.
{"formula": "V12Zn3Ge", "space_group": "Pmmm", "property": "a calculation that gave no result", "of": {"calculation": "magnetocrystalline anisotropy", "settings": {"functional": "r2SCAN", "self-consistent": false}}, "method": {"name": "magnetocrystalline anisotropy, for the crystal as relaxed in r²SCAN", "program": "dft"}, "notes": ["The remaining notes are on the crystal's structure and ground state.", "r²SCAN can give a metal moments that are too large, or that the real one lacks, and can choose the wrong order."], "caution": "The crystal's structure or ground state is in some doubt; see the notes after the results.", "structure": {"cell": {"a": 4.79, "b": 4.789, "c": 9.586}, "sites": [["V", "2m", 0, 0.2522, 0], ["V", "2n", 0, 0.2506, 0.5], ["V", "2s", 0.5, 0, 0.1243], ["V", "2s", 0.5, 0, 0.3732], ["V", "4x", 0.2501, 0.5, 0.2504], ["Zn", "1f", 0.5, 0.5, 0], ["Zn", "2q", 0, 0, 0.2506], ["Ge", "1h", 0.5, 0.5, 0.5]], "relaxed_in": "r²SCAN", "starting_structure": "a calculated one from the Alexandria database"}, "ground_state": {"method": "r²SCAN", "program": "dft", "energy_above_hull_meV_per_atom": 30, "magnetic_order": "antiferromagnetic"}, "notes_on_the_results": {"notes": ["The anisotropy is not settled, since the spins' response to spin–orbit coupling comes out unstable. An unstable response may be the method's fault, or the calculated collinear order may be no minimum.", "The remaining notes are on the crystal's structure and ground state.", "In its magnetic order, a distortion strains the crystal by up to 0.7% and shifts atoms by up to 0.07 Å, which is averaged out in the structure that is given."]}, "run_times": {"this_calculation": ["r²SCAN single point with force-theorem magnetic anisotropy, stopped by an error, 3 runs (16 atoms, 192 k-points, spin-polarised): 5.8 to 17 min each on 16 vCPUs, summing to 29 min."]}}